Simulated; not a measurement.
{"formula": "YCuZnAl2", "space_group": "I4mm", "property": "relaxed structure and formation energy", "method": {"name": "r²SCAN", "program": "dft", "known_error": "On alloys and other crystals with few anions or none in our tests, it missed measured formation enthalpies by 0.05 eV per atom and volumes by 1.5% on average. Its competing phases and elements may have used any of our builds. Put on one zero, their energies agreed within 0.13 meV per atom in nine of ten, but about one magnetic run in fifty ended in another state."}, "notes": ["A learned potential took the relaxation's first steps, and DFT finished it. No distortion of lower symmetry was looked for, except any that an order of spins or orbitals brings, so the crystal may be unstable against one.", "The hull is built from a list of measured and predicted phases of these elements, in the same method. Most of those were relaxed by a learned potential and then loosely by DFT, which in a few left the potential's cell as it was.", "In our tests the cohesive energies of 22 transition metals missed by 0.4 eV per atom on average, and a compound carries its elements' errors in proportion.", "The states at the Fermi level are averaged over about 0.1 eV.", "The formation energy is relative to hcp Y (ferromagnetic in r²SCAN, unlike the real metal; the moments lower that metal by about 40 meV per Y atom), fcc Cu, hcp Zn and fcc Al.", "Our list of phases has no other structure of this formula, so none was compared."], "structure": {"cell": {"a": 4.065, "c": 10.654}, "sites": [["Y", "2a", 0, 0, 0], ["Cu", "2a", 0, 0, 0.3813], ["Zn", "2a", 0, 0, 0.6036], ["Al", "4b", 0, 0.5, 0.2534]], "relaxed_in": "r²SCAN", "before_relaxation": {"source": "a calculated one from the Open Quantum Materials Database", "space_group": "I4mm", "cell": {"a": 4.067, "c": 10.722}, "sites": [["Y", "2a", 0, 0, 0], ["Cu", "2a", 0, 0, 0.3842], ["Zn", "2a", 0, 0, 0.6063], ["Al", "4b", 0, 0.5, 0.2552]]}}, "values": {"formation_energy_eV_per_atom": -0.484, "energy_above_hull_meV_per_atom": 0, "cohesive_energy_eV_per_atom": 3.82, "band_gap_eV": 0.0, "states_at_fermi_level_per_eV_per_atom": 0.34, "unenhanced_sommerfeld_coefficient_mJ_per_K2_per_mol_of_atoms": 0.79, "density_g_per_cm3": 5.13, "volume_Å3_per_atom": 17.6, "magnetic_order": "none", "dimensions_of_bonding": 3, "is_polar": true, "nearest_neighbours_Å": {"Cu–Zn": 2.37, "Cu–Al": 2.45, "Y–Zn": 3.08}, "neighbours": {"Y": "4 Zn at 3.08 Å, 4 Cu at 3.14 Å and 8 Al (4 at 3.32 and 4 at 3.38 Å)", "Cu": "1 Zn at 2.37 Å, 4 Al at 2.45 Å and 4 Y at 3.14 Å", "Zn": "1 Cu at 2.37 Å, 4 Al at 2.58 Å and 4 Y at 3.08 Å", "Al": "2 Cu at 2.45 Å, 2 Zn at 2.58 Å, 4 Al at 2.87 Å and 4 Y (2 at 3.32 and 2 at 3.38 Å) [distorted cuboctahedron]"}, "lowest_mixture_of_other_formulas": [{"formula": "Y2Cu5Al5", "space_group": "Pmmm", "share_of_atoms": 0.452, "formation_energy_eV_per_atom": -0.481, "structure_is_from": "Alexandria"}, {"formula": "YZn2Al2", "space_group": "I4/mmm", "share_of_atoms": 0.391, "formation_energy_eV_per_atom": -0.467, "structure_is_by_analogy": true}, {"formula": "Y2Zn3Al", "space_group": "Cm", "share_of_atoms": 0.087, "formation_energy_eV_per_atom": -0.487, "structure_is_by_analogy": true}, {"formula": "Y3Cu2Al7", "space_group": "R-3m", "share_of_atoms": 0.07, "formation_energy_eV_per_atom": -0.539, "structure_is_from": "the Materials Project"}], "energy_above_that_mixture_meV_per_atom": -3}, "notes_on_the_results": {"notes": ["No lower state came from starting with parallel or opposed spins."]}, "run_times": {"relaxation_and_ground_state": ["The learned potential PET-MAD, first guess at the structure, which DFT may not use (5 atoms): 11 s on 4 vCPUs (Intel Xeon).", "r²SCAN single point, 10 runs: from 5 s (5 atoms, 392 k-points, light settings) to 23 s (10 atoms, 200 k-points, spin-polarised, light settings) on 4 vCPUs (AMD EPYC), summing to 2.0 min.", "r²SCAN single point (10 atoms, 288 k-points, spin-polarised, light settings): 14 s on 16 vCPUs (AMD EPYC).", "r²SCAN relaxation, 2 runs (5 atoms, 5 steps): 15 s (512 k-points) and 19 s (972 k-points) on 4 vCPUs (AMD EPYC).", "r²SCAN single point with band energies (5 atoms, 512 k-points, bands at 210 k-points): 16 s on 4 vCPUs (AMD EPYC).", "Together these used 16 vCPU-minutes."]}}